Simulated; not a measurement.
{"fragment": "BHOC(CH3)(CHC(CH3)(O))", "formula": "BC5H8O2", "face": "Pt(111)", "about": "Part of a network of reactions for the thermal atomic layer deposition of Pt on itself. The slab was cut from the crystal at rev-vdW-DF2's lattice (a = 3.954 Å), and is 6.8 Å thick, with its lowest 50% of atoms held. In rev-vdW-DF2's tests of this slab with Cl, CO and an adatom, a finer k-mesh than the energies' moved an energy of adsorption by up to 0.02 eV (1.5%), a wider cell (where the site was the same) by 0.03 eV (1.7%), and more held layers by 0.04 eV (2.7%), where the percentages are of those energies' mean size.", "method": "Plane-wave PAW DFT. rev-vdW-DF2 made the structures and vibrations, from starts that learned potentials proposed, and r²SCAN+rVV10, optB88-vdW and RPBE are single points on those structures. optB88-vdW is close kin to rev-vdW-DF2, so their agreement shows little, and RPBE has no dispersion, so it binds large fragments too weakly. A star marks what is adsorbed. Each fragment is alone in its cell on a clean face, where a film that grows is crowded and rough. Energies are electronic, with no zero-point energy unless they say so. The slab is Pt76, with its lowest 38 atoms held, in a cell of 1.29 nm² by 25 Å, with a dipole correction. Its k-mesh is 2×2 shifted for structures and 3×3 shifted for energies, which are extrapolated from a Gaussian smearing of 0.2 eV. Each energy had a search for lower electronic states. rev-vdW-DF2's also tested for a magnet, and the other methods have spin only where it found one. Free molecules and solids were relaxed in rev-vdW-DF2 too, in cells and meshes of their own, and each method has one cutoff for them and the slab. Atoms count as bonded within 1.22 times the sum of their covalent radii plus 0.1 Å, and hollows of different stacking aren't told apart. Wavenumbers are with the slab held still, so by the reduced mass the stretch of a bond to one of its atoms is too low, by up to about half where that atom is much the lighter.", "search": "The learned potential PET-MAD relaxed 112 starts, which were made by docking it at random sites. It then tried 96 changes to the lowest. Another learned potential relaxed 144 more starts. DFT relaxed 5 of the proposed structures.", "known_errors": ["Against 9 binding energies of H, O and small molecules on Ru, Rh and Ir, derived from measurements, the mean absolute error was 0.33 eV (29% of the mean size) in rev-vdW-DF2, 0.49 (43%) in r²SCAN+rVV10, 0.33 (29%) in optB88-vdW and 0.29 (25%) in RPBE. In rev-vdW-DF2, all of them were too strong. RPBE's error is mostly that of NH₃ and two alkanes, which it binds too weakly or not at all. In rev-vdW-DF2, 7 differences between them of over 0.2 eV (0.61 on average) were 25% off, and 100% had the right sign. So rev-vdW-DF2 missed our pass mark (0.2 eV and 25%, with differences under 50% off and 85% right in sign). Trends between faces are barely tested. No measured case had a halogen, a precursor or a large ligand, or was on Mo or a compound.", "A random 75 early fragments were searched again, about three times as hard and from another seed. In rev-vdW-DF2 that found a state over 0.1 eV lower (3% of a mean formation energy) in 6 of them, by at most 0.8 eV. The larger ones among them had had about 50 to 65 starts on PET-MAD, where later ones have 112."], "first_starts_that_became_something_else_on_PET-MAD": {"BOC(CH3)(CHC(CH3)(O))* + H*": 70, "cyclo[BHOC(CH3)CHC(CH3)O]*": 6, "cyclo[BHCH(C(CH3)(O))C(CH3)O]*": 1, "BOC(CH3)(CHC(CH3)(OH))*": 1, "others": 2}, "formation_energy_eV": {"reaction": "BH3(g) + 2 H2O(g) + 5 CH4(g) → BHOC(CH3)(CHC(CH3)(O))* + 9.5 H2(g)", "rev-vdW-DF2": 1.98, "r²SCAN+rVV10": 2.2, "optB88-vdW": 1.94, "RPBE": 4.85, "range": "2.91 eV, 106% of their mean size (0.26 eV without RPBE)", "signs": "agree"}, "in_rev-vdW-DF2": {"bonded": "B to 2 Pt; C to 1 Pt (×2); O to 1 Pt", "bonds_to_the_slab_Å": {"B1–Pt(s)": [2.16, 2.22], "C4–Pt(s)": [2.1], "C9–Pt(s)": [2.14], "O16–Pt(s)": [2.18]}, "own_bonds_Å": {"B1–H2": 1.22, "B1–O3": 1.38, "O3–C4": 1.41, "C4–C5": 1.52, "C4–C9": 1.53, "C9–C11": 1.47, "C11–C12": 1.5, "C11–O16": 1.26}, "bader_charge_e": 0.2, "bader_charges_e": {"B1": 1.52, "O3": -1.27, "C4": 0.45, "C5": 0.03, "C9": -0.06, "C11": 0.82, "C12": 0.01, "O16": -1.05}, "work_function_eV": {"clean": 5.95, "with_it": 5.07}, "d_band_centre_of_the_bonded_atoms_when_clean_eV": -2.18, "largest_move_of_a_slab_atom_Å": 0.17, "wavenumbers_cm-1": "53 98 108 122 138 201 209 220 240 265 299 328 368 445 472 498 518 600 616 628 762 843 910 950 966 979 988 1022 1080 1107 1141 1174 1306 1335 1348 1394 1414 1416 1424 1485 2390 2914 2936 2997 3004 3007 3054 3061", "poses_and_their_eV_above_it_on_the_structures_mesh": [["B to 2 Pt; C to 1 Pt (×2); O to 1 Pt", 0.0], ["B to 1 Pt; C to 1 Pt (×2); O to 1 Pt", 0.14]], "structure_Å": "B1 0.00 0.00 1.78; H2 -0.54 -0.92 2.37; O3 0.54 0.97 2.61; C4 1.31 2.06 2.16; C5 0.90 3.26 3.01; H6 1.12 3.03 4.07; H7 -0.19 3.40 2.92; H8 1.41 4.18 2.72; C9 2.79 1.66 2.15; H10 2.92 0.71 2.68; C11 3.75 2.69 2.57; C12 4.79 2.34 3.59; H13 5.55 3.12 3.65; H14 4.30 2.21 4.57; H15 5.25 1.38 3.33; O16 3.71 3.88 2.15; Pt(s) -1.29 0.70 0.12; Pt(s) 1.22 -0.46 0.06; Pt(s) 0.93 2.42 0.13; Pt(s) 3.46 1.27 0.16; Pt(s) 3.18 4.12 0.04"}, "run_times": ["a search for a fragment's poses with the learned potential PET-MAD (92 atoms): 588 s on 16 vCPUs (AMD EPYC).", "relaxations with a learned potential, and not DFT (92 atoms): 33 s on one shared H100.", "rev-vdW-DF2 relaxation of a slab, 6 runs (76 to 92 atoms): 85 to 228 s each on 16 vCPUs (AMD EPYC, Intel Xeon).", "rev-vdW-DF2 single point on a slab, with a search for lower electronic states, 3 runs (76 to 92 atoms): 26 to 792 s each on 16 vCPUs (AMD EPYC).", "r²SCAN+rVV10 single point on a slab, with a search for lower electronic states, 2 runs (76 to 92 atoms): 201 to 311 s each on 16 vCPUs (AMD EPYC).", "optB88-vdW single point on a slab, with a search for lower electronic states, 2 runs (76 to 92 atoms): 106 to 204 s each on 16 vCPUs (AMD EPYC, Intel Xeon).", "RPBE single point on a slab, with a search for lower electronic states, 2 runs (76 to 92 atoms): 88 s each on 16 vCPUs (AMD EPYC, Intel Xeon).", "rev-vdW-DF2 force constants of an adsorbate by finite differences in the DFT code, 3 runs (92 atoms): 1,021 to 1,678 s each on 16 vCPUs (AMD EPYC, Intel Xeon)."]}